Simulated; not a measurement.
{"formula": "BP", "space_group": "F-43m", "property": "relaxed structure and ground state", "method": {"name": "PBE", "program": "dft", "in_general": "The crystal is relaxed with density functional theory in a plane-wave PAW code, using PBE, a GGA functional, with spin. DFT starts from a learned potential's guess (PET-MAD or PET-OMat) where that lies near the starting structure, and from the starting structure too where the guess goes far. A few collinear magnetic orders are tried wherever a moment survives, and the relaxation keeps the starting symmetry unless such an order lowers it. All this is at 0 K, for perfectly ordered crystals, without zero-point energy, spin–orbit coupling, a Hubbard U or long-range dispersion forces."}, "values": {"volume_Å3_per_atom": 11.76, "density_g_per_cm3": 2.95, "formation_energy_eV_per_atom": -0.429, "band_gap_eV": 1.25, "least_direct_gap_eV": 3.39, "magnetic_order": "none"}, "structure": {"cell": {"a": 4.549}, "sites": [["B", "4a", 0, 0, 0], ["P", "4c", 0.25, 0.25, 0.25]], "relaxed_in": "PBE", "starting_structure": "a measured one from the Crystallography Open Database", "before_relaxation": {"space_group": "F-43m", "cell": {"a": 4.55}, "sites": [["B", "4a", 0, 0, 0], ["P", "4c", 0.25, 0.25, 0.25]]}}, "measured": ["Measured at an unlisted temperature: a = 4.538 Å (Wyckoff, Crystal Structures, volume 1, 1963; COD 9008835). The relaxed volume is 0.7% larger.", "The calculation began from the structure of COD 1541726 (Nature (London) 179, 1075, 1957)."], "notes_on_the_results": {"notes": ["Relaxed BP: space group F-43m, 2 atoms in the primitive cell, 11.76 Å³ per atom, 2.95 g/cm³", "Neighbours: B has 4 P at 1.97 Å. P has 4 B at 1.97 Å.", "Formation energy: −0.429 eV per atom, from α-rhombohedral B (space group R-3m) and black P (space group Cmce; measured enthalpies start from red P or else from white P, which lies higher).", "Magnetism: no moments survive from a start with parallel spins.", "Band gap (PBE): 1.25 eV, indirect, from Γ to a point near k = (0.82, 0, 0). The least direct gap is 3.39 eV, at Γ. Here k is in the reciprocal axes of the conventional cell."]}, "run_times": {"this_calculation": ["PBE single point, 2 runs (2 atoms): 1 s (7×7×7 k-mesh, spin-polarised) and 2 s (12×12×12 k-mesh) on 4 vCPUs (Intel Xeon).", "PBE relaxation (2 atoms, 7×7×7 k-mesh, 4 steps): 2 s on 4 vCPUs (Intel Xeon).", "PBE single point with band energies, 3 runs (2 atoms, 7×7×7 k-mesh): from 1 s (bands at 13 k-points) to 2 s (bands at 97 k-points) on 4 vCPUs (Intel Xeon), summing to 4 s.", "Together these used 36 vCPU-seconds."]}}